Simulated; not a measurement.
{"formula": "La6Mg23C", "space_group": "Fm-3m", "property": "optical response and colour of a metal", "method": {"name": "r²SCAN", "program": "dft", "known_error": "In our tests on 21 metals, its reflectance near 633 nm missed the measured one by 4 percentage points in the median, but by 19 to 28 in copper, TiN and AuAl₂, and in an earlier test by 38 in VN."}, "notes": ["The spectrum is that of independent particles, without local fields or spin–orbit coupling. The free electrons' damping isn't calculated, but taken as 0.1 eV. The transitions between bands are smeared by 0.1 eV, and their lifetimes, which would smooth peaks and dips, are left out.", "A reflectance is a flat surface's at normal incidence, and the colour is that of its mirror reflection in daylight. They and ε are means over polarisations. The film is free-standing and has that mean ε, and the sunlight is AM1.5G. The sphere is far smaller than the wavelength, and a value for a range is a mean over photon energy. The dip is the lowest clear local minimum from 390 to 750 nm, and its place is only rough.", "r²SCAN misplaces the f levels of La, so the transitions from or to them are unreliable.", "The lowest plasmon is taken as the first energy at which ε₁ rises through zero with an ε₂ under 2, or under 5 if that zero is sharp. The strongest peak of energy loss can lie far higher. Over 8 eV ε₁ often grazes zero, so the plasmon can be many eV wide, and another zero could have counted. Its energy hasn't been tested against measurement."], "structure": {"cell": {"a": 14.542}, "sites": [["La", "24e", 0.3156, 0, 0], ["Mg", "4a", 0, 0, 0], ["Mg", "24d", 0, 0.25, 0.25], ["Mg", "32f", 0.1207, 0.1207, 0.1207], ["Mg", "32f", 0.3269, 0.3269, 0.3269], ["C", "4b", 0.5, 0.5, 0.5]], "relaxed_in": "r²SCAN", "starting_structure": "a measured one from the Crystallography Open Database"}, "values": {"unscreened_plasma_energy_of_free_electrons_eV": 1.85, "lowest_plasmon_eV": 10.81, "interband_onset_eV": null, "reflectance_percent": {"450 nm": 65, "550 nm": 69, "633 nm": 72, "650 nm": 72}, "permittivity_at_633_nm": {"ε1": -16, "ε2": 20}, "dip_in_reflectance": {"wavelength_nm": 430, "reflectance_percent": 63}, "interband_ε2": {"0.5 eV": 82, "0.75 eV": 83, "1 eV": 56, "1.25 eV": 44, "1.5 eV": 34, "2 eV": 18, "3 eV": 9.6, "5 eV": 2.7}, "plasmonic_quality_−ε1/ε2_at_633_nm": 0.83, "colour_CIELAB": {"L*": 87, "a*": 0, "b*": 4, "C*": 4}, "sunlight_absorbed_by_an_opaque_piece_percent": 30, "daylight_through_a_10_nm_film_percent": 24, "absorption_of_a_small_sphere_in_water_um2_per_um3": {"400 to 700 nm": 16, "700 to 1350 nm": 3.5}, "mean_interband_ε2_from_800_to_2500_nm": 59}, "ground_state": {"method": "r²SCAN", "program": "dft", "energy_above_hull_meV_per_atom": 0, "magnetic_order": "none"}, "notes_on_the_results": {"notes": ["The mean ε₁ first rises through zero at 0.30 eV, but with an ε₂ of 112 that is too damped to count as a plasmon. The lowest zero that is sharp, or has little loss, is the plasmon at 10.81 eV.", "The mean ε₂ of the transitions between bands is already over 1 at 0.3 eV, the lowest energy that is looked at, so no onset is given. A clear window, in which it stays under 1 just above the plasmon, is looked for only where the plasmon lies under 5 eV.", "The absorption of a small sphere of it in water has no strong, clear peak between 0.5 and 5 eV, but rises to 195 μm² per μm³ by 5 eV. The sphere's plasmon needs ε₁ near −3.5 and a small ε₂."]}, "run_times": {"this_property": ["r²SCAN single point with independent-particle optics (30 atoms, 5×5×5 k-mesh, 283 empty bands): 33 min on 16 vCPUs (AMD EPYC)."]}}